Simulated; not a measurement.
{"formula": "CsLaCl4", "space_group": "Pnma", "property": "relaxed structure and formation energy", "method": {"name": "r²SCAN+rVV10", "program": "dft"}, "notes": ["A learned potential took the relaxation's first steps, and DFT finished it. No distortion of lower symmetry was looked for, except any that an order of spins or orbitals brings, so the crystal may be unstable against one.", "The hull is built from a list of measured and predicted phases of these elements, in the same method. Most of those were relaxed by a learned potential and then loosely by DFT, which in a few left the potential's cell as it was.", "A label such as Cl1 counts that element's sites, in the structure's order.", "The formation energy is relative to bcc Cs, double hcp La and Cl₂ molecules.", "Our list of phases has no other structure of this formula, so none was compared.", "The gap of a halide in r²SCAN+rVV10 is typically 25 to 35% too narrow, by our tests."], "structure": {"cell": {"a": 7.899, "b": 4.424, "c": 19.927}, "sites": [["Cs", "4c", 0.228, 0.25, 0.2015], ["La", "4c", 0.2493, 0.25, 0.944], ["Cl", "4c", 0.0049, 0.25, 0.059], ["Cl", "4c", 0.0959, 0.25, 0.8132], ["Cl", "4c", 0.107, 0.25, 0.3701], ["Cl", "4c", 0.141, 0.25, 0.5397]], "relaxed_in": "r²SCAN+rVV10", "before_relaxation": {"source": "a calculated one from the Alexandria database", "space_group": "Pnma", "cell": {"a": 7.97, "b": 4.487, "c": 20.416}, "sites": [["Cs", "4c", 0.2237, 0.25, 0.2017], ["La", "4c", 0.2494, 0.25, 0.9441], ["Cl", "4c", 0.0039, 0.25, 0.0578], ["Cl", "4c", 0.1009, 0.25, 0.8154], ["Cl", "4c", 0.1061, 0.25, 0.3721], ["Cl", "4c", 0.1394, 0.25, 0.5369]]}}, "values": {"formation_energy_eV_per_atom": -2.714, "energy_above_hull_meV_per_atom": 7, "cohesive_energy_eV_per_atom": 4.42, "band_gap_eV": 4.19, "gap_is_direct": false, "least_direct_gap_eV": 4.21, "density_g_per_cm3": 3.95, "volume_Å3_per_atom": 29.02, "magnetic_order": "none", "dimensions_of_bonding": 3, "is_polar": false, "nearest_neighbours_Å": {"La–Cl": 2.87, "Cs–Cl": 3.32}, "neighbours": {"Cs": "9 Cl (7 at 3.32 to 3.49 and 2 at 4.04 Å)", "La": "9 Cl at 2.87 to 3.11 Å [LaCl₉ tricapped trigonal prism]", "Cl1": "3 La (2 at 2.99 and 1 at 3.00 Å) and 1 Cs at 3.34 Å", "Cl2": "1 La at 2.87 Å and 4 Cs (2 at 3.39 and 2 at 3.43 Å)", "Cl3": "2 La at 2.89 Å (100° apart) and 2 Cs at 3.32 and 3.49 Å", "Cl4": "3 La (2 at 3.05 and 1 at 3.11 Å) and 2 Cs at 4.04 Å"}, "lowest_mixture_of_other_formulas": [{"formula": "Cs2LaCl5", "space_group": "Pnma", "share_of_atoms": 0.667, "formation_energy_eV_per_atom": -2.646, "structure_is_from": "the Materials Project"}, {"formula": "LaCl3", "space_group": "P6_3/m", "share_of_atoms": 0.333, "formation_energy_eV_per_atom": -2.871, "structure_is_from": "the Materials Project"}], "energy_above_that_mixture_meV_per_atom": 7}, "notes_on_the_results": {"notes": ["Through its 9 Cl, La shares faces with 2 La, and edges with 4 La. That count leaves out Cs.", "No moments survive from a start with parallel spins.", "The band gap is indirect, from a point near k = (0, 0.23, 0) to the zone-boundary point k = (0, 0.5, 0). The least direct gap lies at a point near k = (0, 0.25, 0). Here k is in the reciprocal axes of the conventional cell."], "on_the_method": {"known_error": "On compounds with a large volume per atom in our tests, it missed measured formation enthalpies by 0.06 eV per atom and volumes by 1.7% on average. Its competing phases and elements may have used any of our builds. Put on one zero, their energies agreed within 0.13 meV per atom in nine of ten, but about one magnetic run in fifty ended in another state."}}, "run_times": {"relaxation_and_ground_state": ["The learned potential PET-MAD, first guess at the structure, which DFT may not use (24 atoms): 17 s on 4 vCPUs (AMD EPYC).", "r²SCAN+rVV10 single point, 2 runs (24 atoms): 10 s (18 k-points, spin-polarised) and 15 s (56 k-points) on 16 vCPUs (Intel Xeon).", "r²SCAN+rVV10 relaxation (24 atoms, 18 k-points, 5 steps): 10 s on 16 vCPUs (Intel Xeon).", "r²SCAN+rVV10 single point with band energies, 3 runs (24 atoms, 18 k-points): from 16 s (bands at 6 k-points) to 20 s (bands at 44 k-points) on 16 vCPUs (Intel Xeon), summing to 53 s.", "Together these used 25 vCPU-minutes."]}}